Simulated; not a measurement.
{"series": "Core levels after adsorption of compounds of Al on β-Si₃N₄(0001) with 6.0 NH₂ and 6.0 NH per nm²", "what_changes": "the ligands", "about": "These values are gathered from the members' own records, and the series may have further members that aren't given here. A pair of members is compared in the methods that have both. The methods disagree on it if two put it in opposite orders, each by more than any stated margin, and it's otherwise too close to tell if one is within that margin. Signs are counted likewise. A percentage is null where the mean size is within the margin. Agreement between methods doesn't show that they're right.", "quantities": [{"quantity": "Al 2p3/2 binding energy from the clean face's vacuum level, in eV", "methods_and_checks": ["Plane-wave PAW DFT in VASP 6.6.1, as the difference of total energies with and without a core hole, corrected on a surface for the hole's periodic images. Each functional takes the same structure, which r²SCAN+rVV10 in our DFT code relaxed, mostly from a learned potential's proposal. Each element's binding energies are tied to one measured line, so the functionals' agreement on their size shows little, and it's their changes between members that test them. The runs have a frozen core, and on our test molecules r²SCAN's 2p shifts of Al, Si, P and S were on average 6 to 7% larger than all-electron PySCF's, by up to 0.6 eV, and some metals' were off by as large a share or more. A small shift whose initial- and final-state parts nearly cancel can be off by a larger one. A member with unlike atoms of an element gives the sort that its note names. Unless the quantity names an element, that atom can be of another element from one member to the next, as the one that binds comes first. Outside metals each face has its own zero, its vacuum level, so a change of binding energy between faces includes that of their potentials, and spectra wouldn't show it as it stands. Members can differ in their site and coverage, and their own records have the known errors."], "members": [{"member": "AlCl3", "note": "2p3/2 of Al in AlCl3, bonded to 3 Cl, and to N of the surface; its sort is unchecked against measurements", "r²SCAN": 78.93, "HSE06": 78.87, "PBEsol": 78.68}, {"member": "AlMeCl2", "note": "2p3/2 of Al in AlMeCl2, bonded to C and 2 Cl, and to N of the surface; its sort is unchecked against measurements", "r²SCAN": 78.01, "HSE06": 77.94, "PBEsol": 77.82}, {"member": "AlHMe2", "note": "2p3/2 of Al in AlHMe2, bonded to H and 2 C, and to N of the surface; its sort is unchecked against measurements", "r²SCAN": 76.31, "HSE06": 76.23, "PBEsol": 76.24}, {"member": "AlMe2Cl", "note": "2p3/2 of Al in AlMe2Cl, bonded to 2 C and Cl, and to N of the surface; its sort is unchecked against measurements", "r²SCAN": 77.04, "HSE06": 76.97, "PBEsol": 76.91}, {"member": "AlMe3", "note": "2p3/2 of Al in AlMe3, bonded to 3 C, and to N of the surface; its sort is unchecked against measurements", "r²SCAN": 76.01, "HSE06": 75.93, "PBEsol": 75.93}, {"member": "AlMe2(OiPr)", "note": "2p3/2 of Al in AlMe2(OiPr), bonded to O and 2 C, and to N of the surface; its sort is unchecked against measurements", "r²SCAN": 76.62, "HSE06": 76.55, "PBEsol": 76.53}, {"member": "AlEt3", "note": "2p3/2 of Al in AlEt3, bonded to 3 C, and to N of the surface; its sort is unchecked against measurements", "r²SCAN": 75.78, "HSE06": 75.69, "PBEsol": 75.7}, {"member": "Al(NMe2)3", "note": "2p3/2 of Al in Al(NMe2)3, bonded to 3 N, and to N of the surface; its sort is unchecked against measurements", "r²SCAN": 76.64, "HSE06": 76.56, "PBEsol": 76.49}], "agreement": {"margin": 0.1, "all methods": {"on_each_member's_sign": {"agree": 8, "disagree": 0}, "on_each_pair's_order": {"agree": 27, "disagree": 0, "too_close_to_tell": 1}}, "HSE06 against r²SCAN": {"on_each_member's_sign": {"agree": 8, "disagree": 0}, "on_each_pair's_order": {"agree": 27, "disagree": 0, "too_close_to_tell": 1}, "mean_difference": -0.075, "mean_absolute_difference_as_percent_of_the_mean_size": 0.1, "mean_absolute_difference_in_changes_between_members_as_percent_of_their_mean_size": 0.9}, "PBEsol against r²SCAN": {"on_each_member's_sign": {"agree": 8, "disagree": 0}, "on_each_pair's_order": {"agree": 27, "disagree": 0, "too_close_to_tell": 1}, "mean_difference": -0.13, "mean_absolute_difference_as_percent_of_the_mean_size": 0.2, "mean_absolute_difference_in_changes_between_members_as_percent_of_their_mean_size": 6.0}}}, {"quantity": "shift of the named atom's line from the free molecule's, in eV", "methods_and_checks": ["Plane-wave PAW DFT in VASP 6.6.1, as the difference of total energies with and without a core hole, corrected on a surface for the hole's periodic images. Each functional takes the same structure, which r²SCAN+rVV10 in our DFT code relaxed, mostly from a learned potential's proposal. Each element's binding energies are tied to one measured line, so the functionals' agreement on their size shows little, and it's their changes between members that test them. The runs have a frozen core, and on our test molecules r²SCAN's 2p shifts of Al, Si, P and S were on average 6 to 7% larger than all-electron PySCF's, by up to 0.6 eV, and some metals' were off by as large a share or more. A small shift whose initial- and final-state parts nearly cancel can be off by a larger one. A member with unlike atoms of an element gives the sort that its note names. Unless the quantity names an element, that atom can be of another element from one member to the next, as the one that binds comes first. Outside metals each face has its own zero, its vacuum level, so a change of binding energy between faces includes that of their potentials, and spectra wouldn't show it as it stands. Members can differ in their site and coverage, and their own records have the known errors."], "members": [{"member": "AlCl3", "note": "2p3/2 of Al in AlCl3, bonded to 3 Cl, and to N of the surface; counted from free AlCl3's Al bonded to 3 Cl; its sort is unchecked against measurements", "r²SCAN": -3.71, "HSE06": -3.77, "PBEsol": -3.73}, {"member": "AlMeCl2", "note": "2p3/2 of Al in AlMeCl2, bonded to C and 2 Cl, and to N of the surface; counted from free AlMeCl2's Al bonded to C and 2 Cl; its sort is unchecked against measurements", "r²SCAN": -3.53, "HSE06": -3.59, "PBEsol": -3.56}, {"member": "AlHMe2", "note": "2p3/2 of Al in AlHMe2, bonded to H and 2 C, and to N of the surface; counted from free AlHMe2's Al bonded to H and 2 C; its sort is unchecked against measurements", "r²SCAN": -3.49, "HSE06": -3.52, "PBEsol": -3.54}, {"member": "AlMe2Cl", "note": "2p3/2 of Al in AlMe2Cl, bonded to 2 C and Cl, and to N of the surface; counted from free AlMe2Cl's Al bonded to 2 C and Cl; its sort is unchecked against measurements", "r²SCAN": -3.42, "HSE06": -3.47, "PBEsol": -3.46}, {"member": "AlMe3", "note": "2p3/2 of Al in AlMe3, bonded to 3 C, and to N of the surface; counted from free AlMe3's Al bonded to 3 C; its sort is unchecked against measurements", "r²SCAN": -3.33, "HSE06": -3.37, "PBEsol": -3.39}, {"member": "AlMe2(OiPr)", "note": "2p3/2 of Al in AlMe2(OiPr), bonded to O and 2 C, and to N of the surface; counted from free AlMe2(OiPr)'s Al bonded to O and 2 C; its sort is unchecked against measurements", "r²SCAN": -2.81, "HSE06": -2.88, "PBEsol": -2.84}, {"member": "AlEt3", "note": "2p3/2 of Al in AlEt3, bonded to 3 C, and to N of the surface; counted from free AlEt3's Al bonded to 3 C; its sort is unchecked against measurements", "r²SCAN": -3.13, "HSE06": -3.18, "PBEsol": -3.17}, {"member": "Al(NMe2)3", "note": "2p3/2 of Al in Al(NMe2)3, bonded to 3 N, and to N of the surface; counted from free Al(NMe2)3's Al bonded to 3 N; its sort is unchecked against measurements", "r²SCAN": -2.04, "HSE06": -2.13, "PBEsol": -2.07}], "agreement": {"margin": 0.1, "all methods": {"on_each_member's_sign": {"agree": 8, "disagree": 0}, "on_each_pair's_order": {"agree": 24, "disagree": 0, "too_close_to_tell": 4}}, "HSE06 against r²SCAN": {"on_each_member's_sign": {"agree": 8, "disagree": 0}, "on_each_pair's_order": {"agree": 25, "disagree": 0, "too_close_to_tell": 3}, "mean_difference": -0.0563, "mean_absolute_difference_as_percent_of_the_mean_size": 1.8, "mean_absolute_difference_in_changes_between_members_as_percent_of_their_mean_size": 3.7}, "PBEsol against r²SCAN": {"on_each_member's_sign": {"agree": 8, "disagree": 0}, "on_each_pair's_order": {"agree": 24, "disagree": 0, "too_close_to_tell": 4}, "mean_difference": -0.0375, "mean_absolute_difference_as_percent_of_the_mean_size": 1.2, "mean_absolute_difference_in_changes_between_members_as_percent_of_their_mean_size": 2.6}}}, {"quantity": "Cl 2p3/2 binding energy from the clean face's vacuum level, in eV", "methods_and_checks": ["Plane-wave PAW DFT in VASP 6.6.1, as the difference of total energies with and without a core hole, corrected on a surface for the hole's periodic images. Each functional takes the same structure, which r²SCAN+rVV10 in our DFT code relaxed, mostly from a learned potential's proposal. Each element's binding energies are tied to one measured line, so the functionals' agreement on their size shows little, and it's their changes between members that test them. The runs have a frozen core, and on our test molecules r²SCAN's 2p shifts of Al, Si, P and S were on average 6 to 7% larger than all-electron PySCF's, by up to 0.6 eV, and some metals' were off by as large a share or more. A small shift whose initial- and final-state parts nearly cancel can be off by a larger one. A member with unlike atoms of an element gives the sort that its note names. Unless the quantity names an element, that atom can be of another element from one member to the next, as the one that binds comes first. Outside metals each face has its own zero, its vacuum level, so a change of binding energy between faces includes that of their potentials, and spectra wouldn't show it as it stands. Members can differ in their site and coverage, and their own records have the known errors."], "members": [{"member": "AlCl3", "note": "2p3/2 of Cl in AlCl3, bonded to Al; its sort is unchecked against measurements", "r²SCAN": 203.2, "HSE06": 203.16, "PBEsol": 203.2}, {"member": "AlMeCl2", "note": "2p3/2 of Cl in AlMeCl2, bonded to Al; its sort is unchecked against measurements", "r²SCAN": 202.92, "HSE06": 202.88, "PBEsol": 202.92}, {"member": "AlMe2Cl", "note": "2p3/2 of Cl in AlMe2Cl, bonded to Al; its sort is unchecked against measurements", "r²SCAN": 202.6, "HSE06": 202.55, "PBEsol": 202.62}], "agreement": {"margin": 0.1, "all methods": {"on_each_member's_sign": {"agree": 3, "disagree": 0}, "on_each_pair's_order": {"agree": 3, "disagree": 0}}, "HSE06 against r²SCAN": {"on_each_member's_sign": {"agree": 3, "disagree": 0}, "on_each_pair's_order": {"agree": 3, "disagree": 0}, "mean_difference": -0.0433, "mean_absolute_difference_as_percent_of_the_mean_size": 0.0, "mean_absolute_difference_in_changes_between_members_as_percent_of_their_mean_size": 1.7}, "PBEsol against r²SCAN": {"on_each_member's_sign": {"agree": 3, "disagree": 0}, "on_each_pair's_order": {"agree": 3, "disagree": 0}, "mean_difference": 0.00667, "mean_absolute_difference_as_percent_of_the_mean_size": 0.0, "mean_absolute_difference_in_changes_between_members_as_percent_of_their_mean_size": 3.3}}}, {"quantity": "shift from the substrate's own line, of a surface atom that the species has changed, in eV", "methods_and_checks": ["Plane-wave PAW DFT in VASP 6.6.1, as the difference of total energies with and without a core hole, corrected on a surface for the hole's periodic images. Each functional takes the same structure, which r²SCAN+rVV10 in our DFT code relaxed, mostly from a learned potential's proposal. Each element's binding energies are tied to one measured line, so the functionals' agreement on their size shows little, and it's their changes between members that test them. The runs have a frozen core, and on our test molecules r²SCAN's 2p shifts of Al, Si, P and S were on average 6 to 7% larger than all-electron PySCF's, by up to 0.6 eV, and some metals' were off by as large a share or more. A small shift whose initial- and final-state parts nearly cancel can be off by a larger one. A member with unlike atoms of an element gives the sort that its note names. Unless the quantity names an element, that atom can be of another element from one member to the next, as the one that binds comes first. Outside metals each face has its own zero, its vacuum level, so a change of binding energy between faces includes that of their potentials, and spectra wouldn't show it as it stands. Members can differ in their site and coverage, and their own records have the known errors."], "members": [{"member": "AlCl3", "note": "1s of surface N bonded to 2 H and Si, and to Al of the species; its sort is unchecked against measurements", "r²SCAN": 2.6, "HSE06": 2.64, "PBEsol": 2.41}, {"member": "AlMeCl2", "note": "1s of surface N bonded to 2 H and Si, and to Al of the species; its sort is unchecked against measurements", "r²SCAN": 2.51, "HSE06": 2.53, "PBEsol": 2.32}, {"member": "AlHMe2", "note": "1s of surface N bonded to 2 H and Si, and to Al of the species; its sort is unchecked against measurements", "r²SCAN": 2.43, "HSE06": 2.44, "PBEsol": 2.25}, {"member": "AlMe2Cl", "note": "1s of surface N bonded to 2 H and Si, and to Al of the species; its sort is unchecked against measurements", "r²SCAN": 2.43, "HSE06": 2.46, "PBEsol": 2.24}, {"member": "AlMe3", "note": "1s of surface N bonded to 2 H and Si, and to Al of the species; its sort is unchecked against measurements", "r²SCAN": 2.28, "HSE06": 2.29, "PBEsol": 2.09}, {"member": "AlMe2(OiPr)", "note": "1s of surface N bonded to 2 H and Si, and to Al of the species; its sort is unchecked against measurements", "r²SCAN": 2.46, "HSE06": 2.49, "PBEsol": 2.28}, {"member": "AlEt3", "note": "1s of surface N bonded to 2 H and Si, and to Al of the species; its sort is unchecked against measurements", "r²SCAN": 2.26, "HSE06": 2.26, "PBEsol": 2.06}, {"member": "Al(NMe2)3", "note": "1s of surface N bonded to 2 H and Si, and to Al of the species; its sort is unchecked against measurements", "r²SCAN": 2.52, "HSE06": 2.55, "PBEsol": 2.32}], "agreement": {"margin": 0.1, "all methods": {"on_each_member's_sign": {"agree": 8, "disagree": 0}, "on_each_pair's_order": {"agree": 15, "disagree": 0, "too_close_to_tell": 13}}, "HSE06 against r²SCAN": {"on_each_member's_sign": {"agree": 8, "disagree": 0}, "on_each_pair's_order": {"agree": 15, "disagree": 0, "too_close_to_tell": 13}, "mean_difference": 0.0212, "mean_absolute_difference_as_percent_of_the_mean_size": 0.9, "mean_absolute_difference_in_changes_between_members_as_percent_of_their_mean_size": 11.7}, "PBEsol against r²SCAN": {"on_each_member's_sign": {"agree": 8, "disagree": 0}, "on_each_pair's_order": {"agree": 15, "disagree": 0, "too_close_to_tell": 13}, "mean_difference": -0.19, "mean_absolute_difference_as_percent_of_the_mean_size": 7.8, "mean_absolute_difference_in_changes_between_members_as_percent_of_their_mean_size": 6.2}}}, {"quantity": "C 1s binding energy from the clean face's vacuum level, in eV", "methods_and_checks": ["Plane-wave PAW DFT in VASP 6.6.1, as the difference of total energies with and without a core hole, corrected on a surface for the hole's periodic images. Each functional takes the same structure, which r²SCAN+rVV10 in our DFT code relaxed, mostly from a learned potential's proposal. Each element's binding energies are tied to one measured line, so the functionals' agreement on their size shows little, and it's their changes between members that test them. The runs have a frozen core, and on our test molecules r²SCAN's 2p shifts of Al, Si, P and S were on average 6 to 7% larger than all-electron PySCF's, by up to 0.6 eV, and some metals' were off by as large a share or more. A small shift whose initial- and final-state parts nearly cancel can be off by a larger one. A member with unlike atoms of an element gives the sort that its note names. Unless the quantity names an element, that atom can be of another element from one member to the next, as the one that binds comes first. Outside metals each face has its own zero, its vacuum level, so a change of binding energy between faces includes that of their potentials, and spectra wouldn't show it as it stands. Members can differ in their site and coverage, and their own records have the known errors."], "members": [{"member": "AlMeCl2", "note": "1s of C in AlMeCl2, bonded to 3 H and Al; its sort is unchecked against measurements", "r²SCAN": 287.42, "HSE06": 287.45, "PBEsol": 287.5}, {"member": "AlHMe2", "note": "1s of C in AlHMe2, bonded to 3 H and Al; its sort is unchecked against measurements", "r²SCAN": 287.14, "HSE06": 287.16, "PBEsol": 287.22}, {"member": "AlMe2Cl", "note": "1s of C in AlMe2Cl, bonded to 3 H and Al; its sort is unchecked against measurements", "r²SCAN": 287.18, "HSE06": 287.21, "PBEsol": 287.26}, {"member": "AlMe3", "note": "1s of C in AlMe3, bonded to 3 H and Al; its sort is unchecked against measurements", "r²SCAN": 286.92, "HSE06": 286.93, "PBEsol": 287.0}, {"member": "AlMe2(OiPr)", "note": "1s of C in AlMe2(OiPr), bonded to 3 H and Al; its sort is unchecked against measurements", "r²SCAN": 287.21, "HSE06": 287.22, "PBEsol": 287.29}, {"member": "AlEt3", "note": "1s of C in AlEt3, bonded to 2 H, C and Al; its sort is unchecked against measurements", "r²SCAN": 286.98, "HSE06": 287.0, "PBEsol": 287.1}, {"member": "Al(NMe2)3", "note": "1s of C in Al(NMe2)3, bonded to 3 H and N; its sort is unchecked against measurements", "r²SCAN": 288.99, "HSE06": 288.98, "PBEsol": 288.97}], "agreement": {"margin": 0.1, "all methods": {"on_each_member's_sign": {"agree": 7, "disagree": 0}, "on_each_pair's_order": {"agree": 17, "disagree": 0, "too_close_to_tell": 4}}, "HSE06 against r²SCAN": {"on_each_member's_sign": {"agree": 7, "disagree": 0}, "on_each_pair's_order": {"agree": 17, "disagree": 0, "too_close_to_tell": 4}, "mean_difference": 0.0157, "mean_absolute_difference_as_percent_of_the_mean_size": 0.0, "mean_absolute_difference_in_changes_between_members_as_percent_of_their_mean_size": 2.4}, "PBEsol against r²SCAN": {"on_each_member's_sign": {"agree": 7, "disagree": 0}, "on_each_pair's_order": {"agree": 17, "disagree": 0, "too_close_to_tell": 4}, "mean_difference": 0.0714, "mean_absolute_difference_as_percent_of_the_mean_size": 0.0, "mean_absolute_difference_in_changes_between_members_as_percent_of_their_mean_size": 5.9}}}]}